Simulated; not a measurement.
{"formula": "Cu3NbSe4", "space_group": "P-43m", "property": "relaxed structure and ground state", "method": {"name": "PBE", "program": "VASP 6.6.1", "in_general": "The crystal is relaxed with density functional theory in VASP, a plane-wave PAW code, using PBE, a GGA functional, with spin. DFT starts from a learned potential's guess (PET-MAD or PET-OMat) where that lies near the starting structure, and from the starting structure too where the guess goes far. A few collinear magnetic orders are tried wherever a moment survives, and the relaxation keeps the starting symmetry unless such an order lowers it. All this is at 0 K, for perfectly ordered crystals, without zero-point energy, spin–orbit coupling, a Hubbard U or long-range dispersion forces. VASP gives the energies, forces and stresses, and our own optimiser moves the atoms and the cell, with the stress corrected for the finite cutoff."}, "structure": {"cell": {"a": 5.726}, "sites": [["Cu", "3c", 0, 0.5, 0.5], ["Nb", "1b", 0.5, 0.5, 0.5], ["Se", "4e", 0.252, 0.252, 0.252]], "relaxed_in": "PBE", "starting_structure": "a calculated one from the Materials Project", "before_relaxation": {"space_group": "P-43m", "cell": {"a": 5.665}, "sites": [["Cu", "3c", 0, 0.5, 0.5], ["Nb", "1b", 0.5, 0.5, 0.5], ["Se", "4e", 0.2499, 0.2499, 0.2499]]}}, "values": {"volume_Å3_per_atom": 23.47, "density_g_per_cm3": 5.3, "formation_energy_eV_per_atom": -0.526, "band_gap_eV": 1.37, "least_direct_gap_eV": 1.81, "magnetic_order": "none"}, "notes_on_the_results": {"notes": ["Relaxed Cu₃NbSe₄: space group P-43m, 8 atoms in the primitive cell, 23.47 Å³ per atom, 5.30 g/cm³", "Neighbours: Cu has 4 Se at 2.47 Å and 2 Nb at 2.86 Å [CuSe₄ tetrahedron]. Nb has 4 Se at 2.46 Å and 6 Cu at 2.86 Å [NbSe₄ tetrahedron]. Se has 1 Nb at 2.46 Å and 3 Cu at 2.47 Å.", "Formation energy: −0.526 eV per atom, from fcc Cu (space group Fm-3m), bcc Nb (space group Im-3m) and trigonal Se (space group P3_121).", "Magnetism: no moments survive from a start with parallel spins.", "Band gap (PBE): 1.37 eV, indirect, from R to X. The least direct gap is 1.81 eV, at X."]}, "run_times": {"this_calculation": ["VASP, PBE single point, 2 runs (8 atoms): 25 s (108 k-points) and 26 s (32 k-points, spin-polarised, light settings) on 16 vCPUs (AMD EPYC).", "The learned potential PET-OMat, finite-difference Hessian to precondition DFT's relaxation (8 atoms): 10 s on 4 vCPUs (AMD EPYC).", "VASP, PBE relaxation (8 atoms, 32 k-points, 3 steps): 45 s on 16 vCPUs (Intel Xeon).", "VASP, PBE single point with band energies (8 atoms, 54 k-points, bands at 112 k-points): 51 s on 16 vCPUs (Intel Xeon).", "Together these used 40 vCPU-minutes."]}}